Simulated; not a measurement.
{"formula": "AcOI", "space_group": "P4/nmm", "property": "relaxed structure and formation energy", "method": {"name": "r²SCAN+rVV10", "program": "our DFT code", "known_error": "On layered crystals in our tests, it missed measured formation enthalpies by 0.08 eV per atom and volumes by 1.9% on average."}, "notes": ["The values with spin–orbit coupling rest on a further run, with no atom moved. All the others leave it out. In our tests on six compounds, our DFT code and VASP differed by 0.01 eV per atom on average in the coupling's effect on the formation energy.", "The hull is built from a list of measured and predicted phases of these elements, in the same method. Most of those were relaxed by a learned potential and then loosely by DFT, which in a few left the potential's cell as it was.", "The formation energy is relative to fcc Ac, O₂ molecules and solid I₂.", "Our list of phases has no other structure of this formula, so none was compared.", "Actinium has no stable isotope, so this crystal is radioactive.", "The gap in r²SCAN+rVV10 is typically 20 to 30% too narrow, by our tests.", "With spin–orbit coupling a gap in r²SCAN+rVV10 is usually too narrow, so it needn't be nearer the real one than the gap without."], "structure": {"origin_choice": 2, "cell": {"a": 4.304, "c": 9.017}, "sites": [["Ac", "2c", 0.25, 0.25, 0.1374], ["O", "2a", 0.75, 0.25, 0], ["I", "2c", 0.25, 0.25, 0.6569]], "relaxed_in": "r²SCAN+rVV10", "before_relaxation": {"source": "a calculated one from the Alexandria database", "space_group": "P4/nmm", "origin_choice": 2, "cell": {"a": 4.303, "c": 10.115}, "sites": [["Ac", "2c", 0.25, 0.25, 0.1239], ["O", "2a", 0.75, 0.25, 0], ["I", "2c", 0.25, 0.25, 0.6853]]}}, "values": {"formation_energy_eV_per_atom": -3.106, "energy_above_hull_meV_per_atom": 0, "cohesive_energy_eV_per_atom": 5.82, "band_gap_eV": 4.23, "gap_is_direct": true, "least_direct_gap_eV": 4.23, "density_g_per_cm3": 7.36, "volume_Å3_per_atom": 27.84, "magnetic_order": "none", "formation_energy_with_spin_orbit_eV_per_atom": -3.094, "band_gap_with_spin_orbit_eV": 3.89, "least_direct_gap_with_spin_orbit_eV": 3.89, "dimensions_of_bonding": 2, "is_polar": false, "nearest_neighbours_Å": {"Ac–O": 2.48, "Ac–I": 3.56}, "neighbours": {"Ac": "4 O at 2.48 Å and 4 I at 3.56 Å [AcO₄I₄ square antiprism; 1 more I at 4.33 Å]", "O": "4 Ac at 2.48 Å", "I": "4 Ac at 3.56 Å"}, "shortest_distances_of_other_pairs_Å": {"Ac–Ac": 3.92}, "lowest_mixture_of_other_formulas": [{"formula": "Ac3O4I", "space_group": "P4/mmm", "share_of_atoms": 0.667, "formation_energy_eV_per_atom": -3.45, "structure_is_from": "Alexandria"}, {"formula": "AcI3", "space_group": "P6_3/m", "share_of_atoms": 0.333, "formation_energy_eV_per_atom": -1.845, "structure_is_by_analogy": true}], "energy_above_that_mixture_meV_per_atom": -191}, "notes_on_the_results": {"notes": ["DFT reaches this structure both by itself and after a learned potential has taken the relaxation's first steps. No distortion of lower symmetry was looked for, except any that an order of spins or orbitals brings, so the crystal may be unstable against one.", "Through its 4 O and 4 I, Ac shares faces with 4 Ac, edges with 4 Ac, and corners with 4 Ac.", "The strongest bonds, judged by their lengths, form layers, and the shortest contact between those is I–I at 4.16 Å.", "No moments survive from a start with parallel spins.", "The band gap is direct, at Γ."]}, "run_times": {"relaxation_and_ground_state": ["The learned potential PET-MAD, first guess at the structure, which DFT may not use (6 atoms): 17 s on 4 vCPUs (AMD EPYC).", "Our DFT code, r²SCAN+rVV10 single point, 3 runs (6 atoms): from 15 s (75 k-points) to 36 s (64 k-points, spin-polarised) on 4 vCPUs (Intel Xeon), summing to 85 s.", "Our DFT code, r²SCAN+rVV10 relaxation, 5 runs (6 atoms): from 30 s (64 k-points, 2 steps) to 2.1 min (64 k-points, 13 steps) on 4 vCPUs (Intel Xeon), summing to 5.2 min.", "Our DFT code, r²SCAN+rVV10 single point with band energies, 2 runs (6 atoms, 64 k-points): 14 s (bands at 3 k-points) and 19 s (bands at 58 k-points) on 4 vCPUs (Intel Xeon).", "Our DFT code, r²SCAN+rVV10+SOC single point with band energies (6 atoms, 75 k-points, bands at 11 k-points): 37 s on 4 vCPUs (AMD EPYC).", "Our DFT code, r²SCAN+rVV10+SOC single point with band energies (6 atoms, 75 k-points, with a search for the band edges over many further k-points): 67 s on 16 vCPUs (Intel Xeon).", "Together these used 50 vCPU-minutes."]}}